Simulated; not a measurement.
{"formula": "Cs2PdH6", "space_group": "Fm-3m", "property": "refractive index and optical absorption", "method": {"name": "r²SCAN by independent particles, moved to HSE06's gap, without excitons, local fields, phonons or spin–orbit coupling", "program": "dft", "known_error": "In our tests on 54 crystals with direct gaps over 1.2 eV, it missed the refractive index measured below the gap by 3% on average, while Abbe numbers were about a quarter too high, and absorption near the edge was often only half the measured."}, "notes": ["The onsets share the error of HSE06's gap. In our tests on nine compounds of Pd, Pt or Ir without moments, none an oxide, fluoride or chloride, HSE06 missed the measured gap by 0.3 eV on average, either way.", "The remaining notes are on the crystal's structure and ground state.", "The gap in r²SCAN is typically 20 to 30% too narrow, by our tests."], "structure": {"cell": {"a": 8.999}, "sites": [["Cs", "8c", 0.25, 0.25, 0.25], ["Pd", "4a", 0, 0, 0], ["H", "24e", 0.1811, 0, 0]], "relaxed_in": "r²SCAN", "starting_structure": "a calculated one, made by putting other elements into a structure from the Materials Project or the Crystallography Open Database and relaxing it with the learned potential PET-OMat"}, "values": {"refractive_index_at_long_wavelengths": 1.75, "electronic_permittivity": 3.05, "refractive_index_at_589_nm": 1.8, "abbe_number": 20, "onset_of_direct_absorption_at_1_per_μm_eV": 4.39, "onset_above_band_gap_eV": 0.0, "onset_of_direct_absorption_at_10_per_μm_eV": 4.78, "direct_absorption_at_589_nm_per_μm": 0, "efficiency_of_an_ideal_solar_cell_0.5_μm_thick_by_direct_absorption_percent": 0.0}, "ground_state": {"method": "r²SCAN", "program": "dft", "energy_above_hull_meV_per_atom": 0, "magnetic_order": "none"}, "notes_on_the_results": {"notes": ["Every transition is moved up by 0.64 eV, which makes the least direct gap 4.39 eV, as in HSE06. That is also its band gap.", "The transition across r²SCAN's least direct gap, at X, is weak: its Kane energy 2|p|²/m is 0.79 eV, as a mean over polarisations. That is summed over the 2 transitions within about 0.03 eV of the lowest. The first transition at that point whose mean Kane energy is 1 eV or more lies 0.62 eV higher.", "Up to 11 eV, the mean ε₂, smoothed by 0.1 eV, has 6 peaks, of which the lowest in energy and the most prominent are 4.5 at 5.1 eV, 8.5 at 5.8 eV, 2.2 at 7.1 eV and 3.0 at 9.1 eV."]}, "run_times": {"this_property": ["HSE06 single point with band energies, 2 runs (9 atoms, 3×3×3 k-mesh): 9 s (bands at 1 k-point) and 11 s (bands at 3 k-points) on 16 vCPUs (AMD EPYC).", "r²SCAN single point with independent-particle optics (9 atoms, 5×5×5 k-mesh, 62 bands, k·p interpolation between the k-points): 12 s on 4 vCPUs (Intel Xeon).", "r²SCAN single point with independent-particle optics (9 atoms, 5×5×5 k-mesh, 1 k-point for the optics, 24 empty bands): 5 s on 4 vCPUs (Intel Xeon).", "Together these used 6.5 vCPU-minutes."]}}